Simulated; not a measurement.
{"formula": "HgTeO3", "space_group": "P-1", "property": "refractive index and optical absorption", "method": {"name": "r²SCAN by independent particles, moved to HSE06's gap, without excitons, local fields, phonons or spin–orbit coupling", "program": "dft", "known_error": "In our tests on 54 crystals with direct gaps over 1.2 eV, it missed the refractive index measured below the gap by 3% on average, while Abbe numbers were about a quarter too high, and absorption near the edge was often only half the measured."}, "notes": ["If p, d or f levels of Hg and Te form a band edge, spin–orbit coupling mixes them, which can brighten a weak or forbidden transition, though not one that parity forbids, and can shrink the spread between polarisations.", "The onsets share the error of HSE06's gap. In our tests on 150 semiconductors to which it gave 1 to 4 eV, HSE06 missed the measured gap by 0.3 eV on average, and was up to about 1 eV too narrow in ionic ones.", "Coordinates of k are in the reciprocal axes of the conventional cell.", "The remaining notes are on the crystal's structure and ground state.", "The gap in r²SCAN is typically 20 to 30% too narrow, by our tests."], "caution": "The crystal's structure or ground state is in some doubt; see the notes after the results.", "structure": {"cell": {"a": 6.229, "b": 7.403, "c": 7.597, "alpha": 93.35, "beta": 114.26, "gamma": 92.45}, "sites": [["Hg", "2i", 0.0497, 0.2213, 0.3432], ["Hg", "2i", 0.4324, 0.5615, 0.7324], ["Te", "2i", 0.0046, 0.3474, 0.8238], ["Te", "2i", 0.471, 0.0226, 0.7413], ["O", "2i", 0.2009, 0.5097, 0.362], ["O", "2i", 0.2023, 0.5449, 0.9841], ["O", "2i", 0.2207, 0.3228, 0.6954], ["O", "2i", 0.2523, 0.9598, 0.4854], ["O", "2i", 0.2655, 0.9448, 0.8521], ["O", "2i", 0.3652, 0.1966, 0.2215]], "relaxed_in": "r²SCAN", "starting_structure": "a calculated one from the Materials Project"}, "values": {"refractive_index_at_long_wavelengths": 2.15, "electronic_permittivity": 4.62, "refractive_index_at_589_nm": 2.23, "refractive_index_at_589_nm_by_polarisation": {"at 46° from c": 2.21, "at 42° from b": 2.22, "at 26° from a": 2.25}, "birefringence_at_long_wavelengths": 0.046, "birefringence_at_589_nm": 0.047, "abbe_number": 20, "onset_of_direct_absorption_at_1_per_μm_eV": 3.85, "onset_above_band_gap_eV": 0.29, "onset_of_direct_absorption_at_10_per_μm_eV": 4.13, "direct_absorption_at_589_nm_per_μm": 0, "efficiency_of_an_ideal_solar_cell_0.5_μm_thick_by_direct_absorption_percent": 0.2}, "ground_state": {"method": "r²SCAN", "program": "dft", "energy_above_hull_meV_per_atom": 12, "magnetic_order": "none"}, "notes_on_the_results": {"notes": ["Every transition is moved up by 0.94 eV, which makes the least direct gap 3.81 eV, as in HSE06. The band gap in HSE06 is 3.56 eV, and without phonons nothing is absorbed between the two.", "The transition across r²SCAN's least direct gap, at a point near k = (−0.22, 0.37, 0.09), is forbidden or nearly so: its Kane energy 2|p|²/m is under 0.01 eV. The first transition at that point whose mean Kane energy is 1 eV or more lies 1.77 eV higher.", "Some polarisation reaches 1 per μm at 3.83 eV, and at 3.94 eV all of them do, a spread of 0.11 eV. The first polarisation lies at 22° from b and the last at 32° from a, 89° apart.", "Up to 11 eV, the mean ε₂, smoothed, has a peak of 5.3 at 7.4 eV.", "The remaining notes are on the crystal's structure and ground state.", "Only estimates put some other structures of this formula higher, so one may still be lower. They rest partly on a stored DFT result in the DFT code's r²SCAN+rVV10, shifted by a fit to the scale of the DFT code's r²SCAN, and partly on a structure that a learned potential relaxed, and DFT didn't."]}, "run_times": {"this_property": ["HSE06 single point with band energies (20 atoms, 36 k-points, bands at 9 k-points): 54 s on 16 vCPUs (AMD EPYC).", "r²SCAN single point with independent-particle optics, 2 runs (20 atoms, 60 k-points): 16 s (1 k-point for the optics, 34 empty bands) and 5.2 min (66 empty bands) on 16 vCPUs (AMD EPYC).", "Together these used 1.7 vCPU-hours."]}}